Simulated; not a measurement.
{"formula": "CsLiMoO4", "space_group": "P6_3", "property": "spin–orbit splittings at the band edges", "method": {"name": "r²SCAN with spin–orbit coupling", "program": "dft", "known_error": "In our tests on 11 semiconductors with no atom heavier than tellurium, r²SCAN's split-off energies were typically 5% under the measured ones (in Carrier and Wei, arXiv:cond-mat/0403409), while its gaps are usually too narrow, and its spin splittings have had only one test against measurement (Sakano et al., arXiv:1205.3005)."}, "notes": ["The bands, and so the gap, were made self-consistent with spin–orbit coupling, with no atom moved.", "Coordinates of k are in the reciprocal axes of the conventional cell.", "The remaining notes are on the crystal's structure and ground state.", "In a wide-gap oxide of Ti, V, Nb, Ta, Mo or W, the gap in r²SCAN is typically 0 to 15% below the measured edge of absorption, by our tests."], "caution": "The crystal's structure or ground state is in some doubt; see the notes after the results.", "structure": {"cell": {"a": 5.677, "c": 9.68}, "sites": [["Cs", "2a", 0, 0, 0], ["Li", "2b", "1/3", "2/3", 0.1694], ["Mo", "2b", "1/3", "2/3", 0.785], ["O", "2b", "1/3", "2/3", 0.9677], ["O", "6c", 0.0208, 0.393, 0.7265]], "relaxed_in": "r²SCAN", "starting_structure": "a calculated one from the Open Quantum Materials Database"}, "values": {"r²SCAN_gap_without_the_coupling_eV": 4.99, "r²SCAN_gap_with_the_coupling_eV": 4.98, "valence_top_at": "near k = (0, 0, 0.25)", "conduction_bottom_at": "M", "valence_spin_splitting_meV": 12, "conduction_spin_splitting_meV": 0, "conduction_spin_splitting_coefficient_α_eV_Å": "under 0.05"}, "measured": ["Measured on CsLiMoO4 (F-43m): optical gap 4.2 eV (single crystal, optical absorption edge)."], "ground_state": {"method": "r²SCAN", "program": "dft", "energy_above_hull_meV_per_atom": 8, "magnetic_order": "none"}, "notes_on_the_results": {"notes": ["Without the coupling, neither edge is a threefold level that lies clear of the other bands, so no split-off energy is given.", "Spins at the valence edge: the band's two branches lie 12 meV apart. The edge lies 0.162 Å⁻¹ from Γ, where time reversal makes them meet, and 25 meV higher than the band there. That is more than the splitting, so the edge has been moved by something else, and no linear coefficient describes it. Close to Γ the band's branches part by 2αk, with α of 0.37 eV Å along [0 0 1] and next to nothing across it, which doesn't count as the edge's.", "Spins at the conduction edge: the band's two branches lie within 1 meV of each other. Near M they have no splitting that is linear in k, or one with a coefficient under 0.05 eV Å. The fit gives about 0.026, which is too small to be resolved here.", "The remaining notes are on the crystal's structure and ground state.", "The crystal lies 8 meV per atom above another structure of this formula, one from OQMD in space group Cc."]}, "run_times": {"this_property": ["r²SCAN+SOC single point with band energies (14 atoms, 48 k-points, with a search for the band edges over many further k-points): 28 s on 16 vCPUs (AMD EPYC)."]}}